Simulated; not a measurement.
{"formula": "LuVO4", "space_group": "I4_1/amd", "property": "a calculation that gave no result", "of": {"calculation": "a search for hops corrected by DFT", "settings": {"ion": "Lu", "by": "interstitial", "directions": 1}}, "method": {"name": "a search for hops corrected by DFT, for the crystal as relaxed in r²SCAN", "program": "UPET 0.3.1, and the DFT code"}, "notes": ["The remaining notes are on the crystal's structure and ground state.", "In our tests on thirteen oxides of pentavalent V, the gap in r²SCAN was from 13% narrower than the measured one to 30% wider, and more often wider."], "structure": {"origin_choice": 2, "cell": {"a": 7.016, "c": 6.215}, "sites": [["Lu", "4a", 0, 0.75, 0.125], ["V", "4b", 0, 0.25, 0.375], ["O", "16h", 0, 0.0631, 0.1996]], "relaxed_in": "r²SCAN", "starting_structure": "a measured one from the Crystallography Open Database"}, "ground_state": {"method": "r²SCAN", "program": "dft", "energy_above_hull_meV_per_atom": 0, "magnetic_order": "none"}, "notes_on_the_results": {"notes": ["No barrier is given for interstitial Lu, since DFT didn't settle the saddle in 10 steps from the learned potential's structure. The search ran in the learned potential PET-MAD, in a supercell of 48 atoms that repeats every 9.4 Å, with the crystal's lattice held. The interstitial is made by adding Lu³⁺, against a uniform background charge. A real interstitial may take a lower charge than that. As the potential relaxes it, without DFT, the interstitial is at (0.28, 0.00, 0.04), with 6 O at 2.10 to 2.33 Å and 2 V at 2.62 to 2.80 Å. Energies are counted from the interstitial's lowest form, and the potential's values, with the same correction for the cell's size, are in brackets. Those, and the lengths of the hops, come from structures that the potential relaxed and DFT didn't. The hop calculated in r²SCAN is one of 1.59 Å, with its saddle at 0.24 eV (0.06). DFT's steps broke off before they had settled the saddle at 0.24 eV, so that energy is only the last step's, and is no result. The potential's own energies, on structures that it relaxed and DFT didn't, give 0.06 eV. Taken as they stand, DFT's give a path along c at 0.24 eV, which includes −0.04 eV for the cell's size, from structures that the potential relaxed and DFT didn't. That figure comes from a run that broke down, so it is no result. As the potential relaxes it, the interstitial has equivalent places 0.6 Å apart, which the search counts as one. No saddle was sought for the step between them, so if the path needs that step, the barrier may be higher. In the supercell the potential has 0.10 eV for the saddle that limits its own easiest path, and on the same structures, with no atom moved, a second potential, PET-OMat, has 0.09 eV."]}, "run_times": {"this_calculation": ["The learned potential PET-MAD, relaxations and nudged elastic bands for an interstitial's hops (49 atoms, at least 8 paths, minima and saddles relaxed again with 289 atoms): 25 min on 16 vCPUs (Intel Xeon).", "The learned potential PET-MAD, finite-difference Hessian to precondition DFT's steps, 2 runs (49 atoms): 24 to 34 s each on 4 vCPUs (Intel Xeon).", "r²SCAN single point, 16 runs (49 atoms, 1 k-point, charged cell): 7 to 13 s each on 4 vCPUs (AMD EPYC), summing to 2.1 min.", "Together these used 6.8 vCPU-hours."]}}